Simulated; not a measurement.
{"formula": "Cr2SiO6", "space_group": "Pnnm", "property": "magnetocrystalline anisotropy and orbital moments", "method": {"name": "r²SCAN with spin–orbit coupling, by second variation with a local stand-in for r²SCAN's exchange–correlation kernel in the spins' response", "program": "dft", "known_error": "On 20 ferromagnetic metals in our tests, given their measured structures and orders, it had the measured easy direction for 15 and the anisotropy constant within a factor of two for 10, but another order can reverse its sign."}, "notes": ["The finest k-mesh has 2,048 points, with 101 empty bands and a smearing of 0.1 eV.", "An element's sites are numbered as they come in the structure.", "The remaining notes are on the crystal's structure and ground state.", "r²SCAN+U can choose the wrong magnetic order, or give one to a crystal that really has none."], "caution": "The crystal's structure or ground state is in some doubt; see the notes after the results.", "values": {"anisotropy_constant_MJ_per_m3": null}, "structure": {"cell": {"a": 4.515, "b": 4.783, "c": 7.898}, "sites": [["Cr", "4e", 0, 0, 0.1885], ["Si", "2c", 0, 0.5, 0], ["O", "4g", 0.1906, 0.1857, 0], ["O", "8h", 0.2216, 0.6539, 0.163]], "relaxed_in": "r²SCAN+U (U = 1 eV on Cr)", "starting_structure": "a calculated one from the Open Quantum Materials Database"}, "ground_state": {"method": "r²SCAN+U", "program": "dft", "energy_above_hull_meV_per_atom": 95, "magnetic_order": "ferromagnetic"}, "notes_on_the_results": {"notes": ["None of the figures below is given as a value, since it is an oxide or a halide that comes out as a metal, which is often false and then spoils the anisotropy.", "Spin–orbit coupling is added to the collinear state by second variation. In r²SCAN the spin moments within atomic spheres are Cr 1.84, O1 −0.04, O2 −0.11 μB. This calculation leaves out the U, so its moments and gap differ from the ground state's. The net spin moment gives μ₀M = 0.55 T.", "The easiest direction comes out as c. Spins along b cost 0.0264 meV per magnetic atom more, and along a, the hardest, 0.0990. The barrier between the first two is K = 0.099 MJ/m³, to within about 0.001 from the k-points and their smearing.", "Orbital moments within atomic spheres, in second variation, with the spins along c and then along b, and positive where parallel to the atom's spin: Cr −0.029 and −0.028 μB.", "The remaining notes are on the crystal's structure and ground state.", "The crystal comes out as a metal with its U, which suits insulators: a U favours moments, and an order of charges or orbitals that would open a gap can be missed."]}, "run_times": {"this_property": ["r²SCAN single point with force-theorem magnetic anisotropy, 2 runs (18 atoms, 256 k-points, spin-polarised): 41 s and 1.9 min (2,048-point k-mesh for the non-self-consistent bands) on 16 vCPUs (AMD EPYC).", "pymatgen, Ewald sums of magnetic dipoles: 1 s on 4 vCPUs (AMD EPYC).", "Together these used 41 vCPU-minutes."]}}